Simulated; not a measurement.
{"formula": "Sc4PbC2Bi", "space_group": "P-6m2", "property": "orbital make-up of the electronic states", "method": {"name": "r²SCAN, with Löwdin's projections of the states", "program": "our DFT code", "known_error": "In our tests on 61 crystals, our DFT code and VASP agreed within 0.05 eV on a centre and 1 point on a share nine times in ten, but another choice of orbitals often changes a share by 10 to 60% of itself, and typically moves a centre by 0.1 eV, or by 0.3 for an early metal's d and 0.7 for a metal's p."}, "notes": ["Our DFT code projects the states on free atoms' orbitals, made orthogonal by Löwdin's method, and our own script averages over energy, so counts and shares are approximate.", "A shell's centre is the mean energy of the middle 80% of its filled states, over all its element's atoms, and its marks are the means around their 10% and 90% points. Its count includes its share of the bonds, so a formally empty shell has one too.", "Energies are from the Fermi level, and states are counted down to −17 eV. A shell may have gaps between its marks, so its centre is a mean and needn't be a level. Weight in a distant band can pull a mark far out, and the centre too.", "Densities of states are of both spins, and are converged to about 5%, except beside narrow peaks and in dips. Those at the Fermi level are averaged over about 0.1 eV, so beside a steep edge they take in its tail.", "The rest of the states lies in shells that aren't named, such as most elements' outer s, or in no orbital, as between the atoms. Most metals' empty p shells aren't projected on, so their neighbours' counts and shares take in part of that weight.", "The d shell of Sc is wide enough to take in part of the neighbours' states, so its weight in the filled states and at the Fermi level can be too high.", "These states are calculated without spin–orbit coupling, which would split Bi 6p and Pb 6p."], "structure": {"cell": {"a": 3.426, "c": 14.798}, "sites": [["Sc", "2g", 0, 0, 0.3312], ["Sc", "2h", "1/3", "2/3", 0.1708], ["Pb", "1a", 0, 0, 0], ["C", "2i", "2/3", "1/3", 0.2526], ["Bi", "1d", "1/3", "2/3", 0.5]], "relaxed_in": "r²SCAN", "starting_structure": "a calculated one from the Open Quantum Materials Database"}, "values": {"filled_shells": {"Sc 3d": {"electrons_per_atom": 1.7, "centre_eV": null, "lower_mark_eV": null, "upper_mark_eV": -0.6}, "Pb 6s": {"electrons_per_atom": 1.6, "centre_eV": -8.6, "lower_mark_eV": -10.5, "upper_mark_eV": -5.0}, "Pb 6p": {"electrons_per_atom": 2.9, "centre_eV": -2.23, "lower_mark_eV": null, "upper_mark_eV": -0.9}, "C 2p": {"electrons_per_atom": 3.5, "centre_eV": -2.32, "lower_mark_eV": -3.6, "upper_mark_eV": -1.6}, "Bi 6s": {"electrons_per_atom": 1.8, "centre_eV": -11.45, "lower_mark_eV": -13.1, "upper_mark_eV": -7.6}, "Bi 6p": {"electrons_per_atom": 3.6, "centre_eV": -3.22, "lower_mark_eV": null, "upper_mark_eV": -1.1}}, "states_at_the_fermi_level_per_eV_per_atom": 0.43, "mean_states_per_eV_per_atom_in_ranges_from_the_fermi_level": {"−1.5 to 0 eV": 0.31, "−0.3 to 0 eV": 0.34, "0 to 0.3 eV": 0.36, "0 to 1.5 eV": 0.45}, "shares_at_the_fermi_level_percent": {"Sc 3d": 78, "Pb 6p": 9, "Bi 6p": 7, "C 2p": 1, "Pb 6s": 1, "the rest": 4}, "states_at_the_fermi_level_per_eV_per_atom_of_its_element": {"Sc 3d": 0.67, "Pb 6s": 0.026, "Pb 6p": 0.31, "C 2p": 0.019, "Bi 6s": 0.012, "Bi 6p": 0.24}}, "ground_state": {"method": "r²SCAN", "program": "our DFT code", "energy_above_hull_meV_per_atom": 0, "magnetic_order": "none"}, "notes_on_the_results": {"notes": ["Part of Sc 3d lies far down, among the s bands, which pull its lower mark down to −7.5 eV, and can pull its centre too, which comes out at −2.40 eV, so neither is given as a value.", "Part of Pb 6p lies far down, among the s bands, which pull its lower mark down to −6.1 eV, so that isn't given as a value.", "Part of Bi 6p lies far down, among the s bands, which pull its lower mark down to −5.9 eV, so that isn't given as a value.", "Within 1.5 eV of the Fermi level the density of states, per eV and atom and averaged over about 0.1 eV, is highest (0.78) at −1.30 eV. Within 1.5 eV of the Fermi level it is lowest (0.14) at −0.70 eV."]}, "run_times": {"this_property": ["Our DFT code, r²SCAN single point with density of states (8 atoms, 432 k-points, 2,420-point k-mesh for the density of states): 94 s on 4 vCPUs (Intel Xeon)."]}}